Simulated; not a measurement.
{"formula": "InGaHfF6", "space_group": "C2", "property": "electric field gradients and quadrupole couplings", "method": {"name": "r²SCAN", "program": "dft", "known_error": "In our tests on 74 crystals, 83 quadrupole couplings of various elements lay typically 10% from the measured ones, and within 25% four times in five, though small ones can be far off."}, "notes": ["The gradients are for atoms at rest. Vzz is the tensor's principal value of largest size. A coupling is the size of eQVzz/h, for the isotope's tabulated quadrupole moment Q (Stone, IAEA, INDC(NDS)-0833, 2021). A site's number counts its element's sites in the structure's order.", "Spin–orbit coupling is left out, which can move the gradients at and beside In and Hf. In our tests it moved some heavy elements' by next to nothing, and Bi's in Bi₂Se₃ by over half.", "The remaining notes are on the crystal's structure and ground state.", "The gap of a halide in r²SCAN is typically 25 to 35% too narrow, by our tests."], "caution": "Some of these results are doubtful; see the notes after them.", "structure": {"cell": {"a": 6.009, "b": 11.808, "c": 5.027, "beta": 87.19}, "sites": [["In", "2a", 0, 0, 0], ["Ga", "2b", 0, 0.348, 0.5], ["Hf", "2b", 0, 0.6941, 0.5], ["F", "4c", 0.1229, 0.5785, 0.2514], ["F", "4c", 0.1261, 0.8201, 0.2625], ["F", "4c", 0.2034, 0.2063, 0.3262]], "relaxed_in": "r²SCAN", "starting_structure": "a calculated one from the Alexandria database"}, "values": {"sites": {"In": {"Vzz_1e21_V_per_m2": 2.4, "asymmetry": 0.69, "isotope": "115In", "quadrupole_coupling_size_MHz": 44.8, "highest_NQR_line_MHz": 7.16}, "Ga": {"Vzz_1e21_V_per_m2": -4.33, "asymmetry": 0.91, "Vzz_axis": "along b", "isotope": "69Ga", "quadrupole_coupling_size_MHz": 17.9, "highest_NQR_line_MHz": 10.1}, "Hf": {"Vzz_1e21_V_per_m2": 13.4, "asymmetry": 0.03, "isotope": "177Hf", "quadrupole_coupling_size_MHz": 1094, "highest_NQR_line_MHz": 234}, "F1": {"Vzz_1e21_V_per_m2": 3.11, "asymmetry": 0.26}, "F2": {"Vzz_1e21_V_per_m2": 3.15, "asymmetry": 0.93}, "F3": {"Vzz_1e21_V_per_m2": -3.73, "asymmetry": 0.99}}}, "ground_state": {"method": "r²SCAN", "program": "dft", "energy_above_hull_meV_per_atom": 167, "magnetic_order": "none"}, "notes_on_the_results": {"notes": ["By Löwdin's projections, Ga's p orbital along the axis of Vzz holds 0.27 electrons, and the two across it 0.18 each on average. These counts move charge from anions to cations, so they compare only between sites with like neighbours, and to about 0.03 electron. In our tests an imbalance of under 0.2 electron followed the gradient poorly.", "Where the asymmetry is near 1, Vzz's sign and axis say little.", "The remaining notes are on the crystal's structure and ground state.", "The crystal's relaxation moved far from the starting structure."]}, "run_times": {"this_property": ["r²SCAN single point with electric field gradients (9 atoms, 252 k-points): 25 s on 4 vCPUs (AMD EPYC).", "r²SCAN single point (9 atoms, 252 k-points): 34 s on 4 vCPUs (AMD EPYC).", "Together these used 3.9 vCPU-minutes."]}}